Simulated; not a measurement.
{"formula": "ZrSnF6", "space_group": "P2/c", "property": "phonon spectrum", "method": {"name": "harmonic phonons by finite displacements in r²SCAN+rVV10", "program": "The DFT code for the forces and phonopy 4.13 for the interpolation, with our own scripts for the force constants and sums", "known_error": "In our tests of r²SCAN on insulators without moments, the highest optical frequency at Γ, without any longitudinal shift, was typically 1.3% from the measured one (91 crystals) and the entropy at 298 K 1.2% (62), with nine in ten within about 6 and 4%, but one soft polar mode was 30% too low."}, "notes": ["The force constants are from frozen waves at 8 distinct wavevectors, on a superlattice that is at least 10 Å across.", "The LO–TO splitting is from Born charges and ε∞ found by perturbation theory with r²SCAN.", "The optical frequencies at Γ are without the shift of the longitudinal modes.", "The sums over the modes are given whether or not the crystal survives to each temperature, and leave out anharmonicity and thermal expansion.", "An instability between the calculated wavevectors could be missed, as could a weak one to a uniform strain.", "The Debye temperature is that of a Debye spectrum with the same mean frequency, and can lie far from the usual one, which rests on the sound waves.", "The dispersion's lines are in the reciprocal axes of the conventional cell, and run from Γ up to the wave that doubles the primitive cell. A point with * is interpolated, which is least sure for the lowest branches, and can make a real mode imaginary. At ζ = 0 the longitudinal modes have their shift for that direction.", "Wavevectors q are in the reciprocal axes of the conventional cell.", "The values leave out spin–orbit coupling.", "The remaining notes are on the crystal's structure and ground state.", "The gap of a halide in r²SCAN+rVV10 is typically 25 to 35% too narrow, by our tests."], "caution": "Some of these results are doubtful; see the notes after them.", "structure": {"cell": {"a": 6.614, "b": 5.128, "c": 7.319, "beta": 120.01}, "sites": [["Zr", "2e", 0, 0.02, 0.25], ["Sn", "2f", 0.5, 0.5294, 0.25], ["F", "4g", 0.1074, 0.1955, 0.0262], ["F", "4g", 0.2351, 0.3075, 0.4157], ["F", "4g", 0.3083, 0.1689, 0.8099]], "relaxed_in": "r²SCAN+rVV10", "starting_structure": "a measured one from the Crystallography Open Database"}, "values": {"has_imaginary_modes": false, "highest_frequency_cm-1": 590, "optical_frequencies_at_gamma_cm-1": [47, 68, 79, 85, 107, 116, 118, 136, 137, 140, 164, 171, 172, 185, 185, 195, 201, 213, 217, 227, 234, 248, 249, 260, 270, 286, 297, 305, 311, 327, 337, 343, 364, 381, 395, 396, 397, 404, 406, 411, 430, 450, 466, 547, 556], "highest_longitudinal_frequency_at_gamma_cm-1": 590, "frequencies_at_zone_boundary_cm-1": {"q = (0, 1/2, 0)": [47, 56, 57, 58, 93, 96, 99, 114, 121, 128, 136, 151, 155, 168, 171, 175, 181, 198, 202, 211, 215, 215, 225, 227, 240, 247, 256, 260, 282, 294, 302, 303, 316, 329, 357, 361, 371, 377, 388, 393, 410, 414, 418, 467, 470, 550, 556, 570], "q = (1/2, 0, 0)": [47, 51, 68, 76, 84, 103, 106, 106, 113, 132, 138, 150, 157, 158, 160, 163, 168, 186, 187, 202, 215, 216, 235, 239, 244, 249, 268, 279, 281, 293, 297, 299, 323, 332, 348, 352, 383, 385, 401, 404, 406, 408, 426, 456, 505, 547, 558, 584], "q = (0, 0, 1/2)": [50, 50, 72, 72, 89, 89, 93, 93, 129, 129, 139, 139, 154, 154, 173, 173, 193, 193, 206, 206, 219, 219, 234, 234, 260, 260, 268, 268, 288, 288, 297, 297, 318, 318, 362, 362, 387, 387, 398, 398, 405, 405, 438, 438, 508, 508, 561, 561], "q = (1/2, 0, 1/2)": [52, 52, 73, 73, 81, 81, 109, 109, 124, 124, 141, 141, 153, 153, 170, 170, 191, 191, 195, 195, 217, 217, 236, 236, 246, 246, 260, 260, 293, 293, 304, 304, 341, 341, 358, 358, 375, 375, 386, 386, 417, 417, 450, 450, 500, 500, 564, 564], "q = (1/2, 1/2, 1/2)": [52, 52, 80, 80, 93, 93, 109, 109, 128, 128, 148, 148, 157, 157, 170, 170, 178, 178, 191, 191, 214, 214, 229, 229, 253, 253, 274, 274, 289, 289, 301, 301, 327, 327, 359, 359, 381, 381, 388, 388, 410, 410, 445, 445, 488, 488, 558, 558], "q = (1/2, 1/2, 0)": [57, 66, 67, 76, 83, 84, 93, 112, 120, 122, 131, 142, 150, 150, 156, 165, 166, 187, 195, 205, 209, 218, 231, 240, 247, 258, 276, 277, 278, 279, 300, 319, 340, 341, 347, 361, 380, 388, 400, 412, 414, 420, 441, 452, 463, 497, 528, 553], "q = (0, 1/2, 1/2)": [57, 57, 90, 90, 99, 99, 114, 114, 122, 122, 135, 135, 154, 154, 185, 185, 192, 192, 200, 200, 204, 204, 217, 217, 251, 251, 275, 275, 283, 283, 309, 309, 319, 319, 371, 371, 380, 380, 393, 393, 421, 421, 450, 450, 468, 468, 560, 560]}, "dispersion_cm-1": {"(ζ, 0, 0)": {"ζ = 0": [0, 0, 0, 47, 68, 79, 90, 107, 116, 134, 136, 140, 164, 164, 172, 185, 185, 191, 201, 208, 213, 217, 227, 234, 248, 249, 260, 270, 286, 299, 305, 311, 331, 337, 343, 364, 381, 395, 396, 404, 405, 411, 430, 450, 466, 547, 556, 590], "ζ = 1/4*": [31, 35, 57, 63, 73, 90, 91, 105, 127, 128, 138, 139, 152, 162, 168, 173, 184, 186, 196, 204, 219, 220, 224, 241, 243, 249, 269, 271, 282, 294, 300, 309, 331, 335, 343, 358, 386, 389, 391, 398, 410, 414, 423, 453, 491, 547, 557, 587], "ζ = 1/2": [47, 51, 68, 76, 84, 103, 106, 106, 113, 132, 138, 150, 157, 158, 160, 163, 168, 186, 187, 202, 215, 216, 235, 239, 244, 249, 268, 279, 281, 293, 297, 299, 323, 332, 348, 352, 383, 385, 401, 404, 406, 408, 426, 456, 505, 547, 558, 584]}, "(0, ζ, 0)": {"ζ = 0": [0, 0, 0, 47, 68, 79, 85, 107, 118, 129, 136, 137, 140, 164, 171, 182, 185, 185, 195, 209, 213, 227, 227, 234, 248, 249, 260, 270, 297, 299, 305, 311, 327, 337, 344, 364, 381, 395, 396, 397, 406, 409, 411, 450, 466, 547, 553, 585], "ζ = 1/4*": [31, 37, 42, 65, 79, 82, 87, 117, 123, 125, 134, 140, 149, 167, 172, 178, 186, 190, 196, 212, 214, 224, 229, 230, 241, 249, 258, 266, 288, 297, 304, 306, 321, 338, 351, 360, 375, 385, 394, 396, 405, 407, 416, 463, 467, 548, 553, 580], "ζ = 1/2": [47, 56, 57, 58, 93, 96, 99, 114, 121, 128, 136, 151, 155, 168, 171, 175, 181, 198, 202, 211, 215, 215, 225, 227, 240, 247, 256, 260, 282, 294, 302, 303, 316, 329, 357, 361, 371, 377, 388, 393, 410, 414, 418, 467, 470, 550, 556, 570]}, "(0, 0, ζ)": {"ζ = 0": [0, 0, 0, 47, 68, 79, 104, 107, 116, 128, 136, 140, 152, 164, 172, 173, 185, 185, 201, 213, 217, 227, 234, 243, 248, 249, 270, 279, 286, 305, 306, 311, 327, 337, 343, 364, 381, 395, 396, 404, 404, 411, 430, 450, 466, 547, 549, 556], "ζ = 1/4*": [28, 33, 60, 68, 72, 81, 101, 107, 118, 123, 137, 144, 153, 160, 164, 177, 191, 193, 200, 207, 218, 219, 234, 241, 251, 257, 269, 279, 286, 291, 301, 304, 322, 334, 351, 363, 385, 390, 397, 404, 405, 409, 427, 447, 481, 532, 558, 559], "ζ = 1/2": [50, 50, 72, 72, 89, 89, 93, 93, 129, 129, 139, 139, 154, 154, 173, 173, 193, 193, 206, 206, 219, 219, 234, 234, 260, 260, 268, 268, 288, 288, 297, 297, 318, 318, 362, 362, 387, 387, 398, 398, 405, 405, 438, 438, 508, 508, 561, 561]}}, "density_of_states": {"bin_width_cm-1": 40, "percent_of_modes": [1, 7, 10, 10, 11, 11, 8, 9, 6, 9, 7, 4, 2, 3, 2]}, "mean_frequency_cm-1": 259, "mean_frequency_by_element_cm-1": {"Zr": 245, "Sn": 113, "F": 286}, "debye_temperature_of_the_mean_frequency_K": 497, "widest_gap_cm-1": 0, "zero_point_energy_meV_per_atom": 48.2, "vibrational_free_energy_meV_per_atom": {"50 K": 48, "100 K": 45, "200 K": 32, "298 K": 10, "600 K": -97, "1000 K": -297}, "vibrational_entropy_J_per_K_mol_atoms": {"50 K": 2.3, "100 K": 7.3, "200 K": 17.6, "298 K": 25.6, "600 K": 41.6, "1000 K": 54.0}, "isochoric_heat_capacity_J_per_K_mol_atoms": {"50 K": 4.4, "100 K": 10.8, "200 K": 18.4, "298 K": 21.4, "600 K": 24.0, "1000 K": 24.6}, "isochoric_specific_heat_at_298_K_J_per_g_K": 0.529, "mean_on_site_force_constant_N_per_m": {"Zr": 420, "Sn": 124, "F": 111}, "rms_displacement_along_one_axis_at_298_K_Å": {"Zr": 0.079, "Sn": 0.102, "F": 0.117}, "rms_displacement_along_one_axis_at_0_K_Å": {"Zr": 0.034, "Sn": 0.041, "F": 0.065}, "rms_displacement_by_axis_at_298_K_Å": {"Zr": {"a": 0.076, "b": 0.089, "c": 0.07}, "Sn": {"a": 0.098, "b": 0.106, "c": 0.097}, "F": {"a": 0.115, "b": 0.128, "c": 0.106}}}, "ground_state": {"method": "r²SCAN+rVV10", "program": "dft", "energy_above_hull_meV_per_atom": 0, "magnetic_order": "none"}, "notes_on_the_results": {"notes": ["The zone's boundary is listed only where a wave doubles the cell. The softest mode there has 43% of its kinetic energy on Sn, 33% on F and 24% on Zr.", "The spectrum has no gap wider than 6 cm⁻¹.", "The displacements are rough, since they rest on long waves that slide layers, chains or molecules past one another.", "The remaining notes are on the crystal's structure and ground state.", "Only estimates put some other structures of this formula higher, so one may still be lower. They rest partly on a stored DFT result in the DFT code's r²SCAN, shifted by a fit to the scale of the DFT code's r²SCAN+rVV10, and partly on a structure that a learned potential relaxed, and DFT didn't."]}, "run_times": {"this_property": ["r²SCAN+rVV10 single point (16 atoms, 64 k-points): 13 s on 4 vCPUs (AMD EPYC).", "r²SCAN+rVV10 single point, 111 runs: from 6 s (16 atoms, 64 k-points) to 19 s (32 atoms, 32 k-points) on 16 vCPUs (AMD EPYC), summing to 24 min.", "r²SCAN DFPT permittivity and Born charges with their ground state (16 atoms, 48 k-points, further k-points of its own for the field's response): 11 s on 16 vCPUs (AMD EPYC).", "phonopy, phonon spectrum and thermal properties from given force constants (16 atoms): 5 s on 4 vCPUs (AMD EPYC).", "phonopy, phonon density of states from given force constants (16 atoms): 4 s on 4 vCPUs (AMD EPYC).", "phonopy, phonon dispersion from given force constants (16 atoms): 2 s on 4 vCPUs (AMD EPYC).", "Together these used 6.5 vCPU-hours."]}}